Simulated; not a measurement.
{"formula": "BP", "space_group": "P6_3mc", "property": "point defect", "of": {"defect": "S on P's site"}, "method": {"name": "HSE06 supercell at one k-point, with the atoms held where r²SCAN left them after a search in PBEsol, and corrected for its size", "program": "VASP 6.6.1, with our DFT code for the band gap and the permittivities, and pydefect 0.10.1 for the correction", "known_error": "Twenty donors' levels were 0.13 eV from measured ones on average, but the eight deeper than 0.1 eV were 0.3 off and the worst 1.2."}, "notes": ["Charges from +1 to −1 were calculated, in a supercell of 72 atoms whose images lie 9.6 Å apart. There, at one mean-value k-point, away from Γ, VASP relaxed nine defect structures with PBEsol, and then, with r²SCAN, the best at each charge that the defect held. A relaxation stops, often at its first step in the second functional, once it is predicted to gain under 4 meV more in the first or 8 meV in the second, and that gain is counted. One that runs out of steps may have up to 50 meV left. The size correction (after Kumagai and Oba) uses a static permittivity of 8.6 to 9.1 by axis.", "Only the nearest neighbours are listed, so longer bonds may be left out.", "A shallow level's depth isn't the hybrid's own, since the model takes its mass and permittivity from the study in r²SCAN.", "The remaining notes are on the crystal's structure and ground state.", "A real form can lie above another if it is made at high pressure or temperature. DFT can also misrank two forms, as r²SCAN puts rutile above anatase, and hcp Co above bcc.", "The gap in r²SCAN is typically 20 to 30% too narrow, by our tests."], "caution": "Some of these results are doubtful; see the notes after them.", "values": {"host_band_gap_eV": 1.71, "stable_charges": [1, 0], "further_charges_may_be_stable": true, "transition_levels": [{"charges": "+1/0", "above_valence_band_eV": 1.65, "below_conduction_band_eV": 0.06, "kind": "shallow donor"}]}, "structure": {"cell": {"a": 3.191, "c": 5.295}, "sites": [["B", "2b", "1/3", "2/3", 0], ["P", "2b", "1/3", "2/3", 0.3742]], "relaxed_in": "r²SCAN", "starting_structure": "a calculated one from the Materials Project"}, "ground_state": {"method": "r²SCAN", "program": "our DFT code", "energy_above_hull_meV_per_atom": 14, "magnetic_order": "none"}, "notes_on_the_results": {"notes": ["VASP then ran HSE06 on three of the defect's structures and on the perfect cell, with the atoms held. Those are the states that were stable in r²SCAN or might become so, and the hybrid hasn't tested any other charge. The valence-band top is the perfect cell's highest level, moved by r²SCAN's step from its k-point to the true top, and the gap of 1.7 eV is HSE06's by our DFT code.", "As the Fermi level rises through the gap, the defect's charge goes from +1 to 0. (+1/0) is shallow: no deeper state of its electron was found, and a hydrogen-like model with a calculated band mass of 0.34 free-electron masses binds it by roughly 0.06 eV. No negative state was found to be stable in the gap (but no starting structure put a second electron into the first one's distortion).", "Counting from the valence-band top, the study from r²SCAN's energies, in the same gap, has (+1/0) at 1.56 eV. That study's energy at a charge of 0 isn't plain r²SCAN's, whose self-interaction tends to spread a carrier. The trapped electron's energy is taken from its orbital, as calculated in the same structure without that carrier. Not all of that study's levels are settled.", "At a charge of +1, it has 4 B at 1.97 to 2.00 Å, where P had 4 B at 1.96 Å.", "At a charge of −1 the extra electrons spread widely from each of the search's usual starting structures that settled in PBEsol, whose conduction band lies too low. So four distorted starting structures were relaxed again at a k-point where that band lies 0.85 eV higher. None gave a settled structure with those electrons localised in the gap. A DX centre isn't ruled out.", "The remaining notes are on the crystal's structure and ground state.", "The crystal lies 14 meV per atom above another structure of this formula, a measured one (COD 9008835) in space group F-43m."]}, "run_times": {"this_property": ["Our DFT code, r²SCAN single point (4 atoms, 245 k-points): 3 s on 4 vCPUs (Intel Xeon 6975P-C).", "Our DFT code, HSE06 single point with band energies (4 atoms, 405 k-points, bands at 1 k-point): 20 s on 16 vCPUs (Intel Xeon).", "Our DFT code, r²SCAN single point with band energies (4 atoms, 486 k-points, bands at 4 k-points): 3 s on 4 vCPUs (Intel Xeon 6975P-C).", "Our DFT code, r²SCAN DFPT Γ-point phonons, permittivity and Born charges with their ground state (4 atoms, 405 k-points, further k-points of its own for the field's response): 23 s on 4 vCPUs (Intel Xeon).", "pydefect, finite-size charge corrections, 15 runs: 2 to 4 s each on 4 vCPUs (AMD EPYC), summing to 39 s.", "Its runs, timed or not, include those on the perfect crystal, and the semilocal search for the defect's structures."]}}